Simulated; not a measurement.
{"formula": "Pt5InP", "space_group": "P4/mmm", "property": "plasma frequency and Fermi velocity", "method": {"name": "r²SCAN", "program": "The DFT code and BoltzTraP2 26.3.1", "known_error": "In our tests on 28 metals, its plasma frequencies missed the measured ones by 13% in the median and were mostly too high, most of all in the magnets Fe and FeSn, at 1.7 and 2.6 times the measured."}, "notes": ["BoltzTraP2 interpolated the bands from 192 irreducible k-points. The sums over the Fermi surface are at 300 K, without spin–orbit coupling. The plasma frequency is Drude's, unscreened. All electrons are taken to have one mean free path λ, which isn't calculated. Correlations that make electrons heavier are left out."], "values": {"plasma_frequency_eV": 3.47, "rms_fermi_velocity_1e5_m_per_s": 6.36, "resistivity_times_mean_free_path_1e-16_ohm_m2": 29.1, "lowest_plasma_frequency_eV": 3.24, "highest_plasma_frequency_eV": 3.9, "resistivity_times_mean_free_path_along_best_axis_1e-16_ohm_m2": 22.3, "resistivity_times_mean_free_path_along_worst_axis_1e-16_ohm_m2": 34.2}, "structure": {"cell": {"a": 3.963, "c": 7.025}, "sites": [["Pt", "1a", 0, 0, 0], ["Pt", "4i", 0, 0.5, 0.2976], ["In", "1c", 0.5, 0.5, 0], ["P", "1b", 0, 0, 0.5]], "relaxed_in": "r²SCAN", "starting_structure": "a calculated one from the Materials Project"}, "ground_state": {"method": "r²SCAN", "program": "dft", "energy_above_hull_meV_per_atom": 0, "magnetic_order": "none"}, "notes_on_the_results": {"notes": ["The plasma frequency is 3.24 eV in the ab plane and 3.90 along c, with a root mean square of 3.47.", "The resistivity times λ is 34.2 × 10⁻¹⁶ Ω m² in the ab plane and 22.3 along c, with a harmonic mean of 29.1."]}, "run_times": {"this_property": ["r²SCAN single point with band energies, 2 runs (7 atoms, 384 k-points): 7 s (bands at 75 k-points) and 11 s (bands at 192 k-points) on 4 vCPUs (AMD EPYC).", "r²SCAN single point with band energies (7 atoms, 384 k-points, bands at 320 k-points): 9 s on 16 vCPUs (AMD EPYC).", "BoltzTraP2, band interpolation and Boltzmann transport, 2 runs (7 atoms, 6 bands): 10 s (75 irreducible k-points) and 12 s (192 irreducible k-points) on 4 vCPUs (AMD EPYC).", "Together these used 5.1 vCPU-minutes."]}}